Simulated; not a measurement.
{"formula": "ThGeO4", "space_group": "I4_1/amd", "property": "relaxed structure and formation energy", "method": {"name": "r²SCAN", "program": "our DFT code", "known_error": "On oxides and halides in our tests, it missed measured formation enthalpies by 0.07 eV per atom and volumes by 1% on average. Its competing phases and elements may have used one too. Put on one zero, their energies agreed within 0.13 meV per atom in nine of ten, but about one magnetic run in fifty ended in another state."}, "notes": ["A learned potential took the relaxation's first steps, and DFT finished it. No distortion of lower symmetry was looked for, except any that an order of spins or orbitals brings, so the crystal may be unstable against one.", "The values with spin–orbit coupling rest on a further run, with no atom moved. All the others leave it out. In our tests on ThN and ThTe, the coupling raised the formation energy by 0.01 eV per atom in our DFT code, but by 0.06 and 0.03 in VASP.", "The hull is built from a list of measured and predicted phases of these elements, in the same method. Most of those were relaxed by a learned potential and then loosely by DFT, which in a few left the potential's cell as it was.", "In our tests the cohesive energies of Th to Cm missed by up to 1 eV per atom.", "The formation energy is relative to fcc Th, diamond Ge and O₂ molecules.", "Thorium has no stable isotope, so this crystal is radioactive.", "The gap in r²SCAN is typically 20 to 30% too narrow, by our tests."], "values": {"formation_energy_eV_per_atom": -3.015, "energy_above_hull_meV_per_atom": 0, "cohesive_energy_eV_per_atom": 6.55, "band_gap_eV": 4.71, "gap_is_direct": false, "least_direct_gap_eV": 4.87, "density_g_per_cm3": 7.09, "volume_Å3_per_atom": 14.39, "magnetic_order": "none", "formation_energy_with_spin_orbit_eV_per_atom": -3.016, "band_gap_with_spin_orbit_eV": 4.64, "least_direct_gap_with_spin_orbit_eV": 4.67, "dimensions_of_bonding": 3, "is_polar": false, "nearest_neighbours_Å": {"Ge–O": 1.76, "Th–O": 2.36}, "neighbours": {"Th": "8 O (4 at 2.36 and 4 at 2.50 Å)", "Ge": "4 O at 1.76 Å [GeO₄ tetrahedron, angles 97 to 116°]", "O": "1 Ge at 1.76 Å and 2 Th at 2.36 and 2.50 Å"}, "shortest_distances_of_other_pairs_Å": {"Th–Ge": 3.28, "Th–Th": 3.98, "Ge–Ge": 3.98}, "lowest_mixture_of_other_formulas": [{"formula": "GeO2", "space_group": "P4_2/mnm", "share_of_atoms": 0.5, "formation_energy_eV_per_atom": -1.818, "structure_is_from": "the Materials Project"}, {"formula": "ThO2", "space_group": "Fm-3m", "share_of_atoms": 0.5, "formation_energy_eV_per_atom": -4.194, "structure_is_from": "the Materials Project"}], "energy_above_that_mixture_meV_per_atom": -9}, "measured": ["Measured at an unlisted temperature: a = 7.230 Å and c = 6.539 Å (Ennaciri et al., Journal of the Less Common Metals, 1986; COD 1001686). The relaxed volume is 1.0% larger. In the measured cell, the relaxed fractional coordinates put every atom within 0.02 Å of its measured place.", "The measured bulk modulus is 184 GPa, at room temperature, by high-pressure x-ray diffraction, on a powder (Errandonea et al., arXiv:1007.0119, 2010).", "Another published value of the bulk modulus is 166 GPa, by high-pressure diffraction (Achary et al., Journal of Physics: Conference Series, 2012).", "The measured slope of the bulk modulus with pressure is 4.6, at room temperature, by x-ray diffraction under pressure, on a powder (Errandonea et al., arXiv:1007.0119, 2010).", "The measured refractive index is 1.954, for visible light polarised along c, by polarising microscopy, on a single crystal (Harris and Finch, American Mineralogist, 1972).", "Measured: density 7.08 g/cm³ (zircon (β), directly measured density).", "Measured: density 7.16 g/cm³ (zircon (β), X-ray density).", "Measured: volume 14.24 Å³/atom (diffraction)."], "structure": {"origin_choice": 2, "cell": {"a": 7.258, "c": 6.556}, "sites": [["Th", "4a", 0, 0.75, 0.125], ["Ge", "4b", 0, 0.25, 0.375], ["O", "16h", 0, 0.0682, 0.1981]], "relaxed_in": "r²SCAN", "before_relaxation": {"source": "a measured one from the Crystallography Open Database", "space_group": "I4_1/amd", "origin_choice": 2, "cell": {"a": 7.23, "c": 6.539}, "sites": [["Th", "4a", 0, 0.75, 0.125], ["Ge", "4b", 0, 0.25, 0.375], ["O", "16h", 0, 0.0697, 0.1964]]}}, "notes_on_the_results": {"notes": ["Through its 8 O, Th shares edges with 4 Th and 2 Ge, and corners with 4 Ge. Through its 4 O, Ge shares edges with 2 Th, and corners with 4 Th.", "Another structure of this formula, one from the Materials Project in space group I4_1/a, lies 1 meV per atom above the crystal, which counts as a tie, and its volume is about 11% smaller.", "The relaxed crystal is itself among the listed phases, one from the Materials Project, and the Materials Project or the COD lists a sample in its space group.", "No moments survive from a start with parallel spins.", "The band gap is indirect, from the zone-boundary point k = (1, 0, 0) to Γ. The least direct gap lies at Γ. Here k is in the reciprocal axes of the conventional cell."]}, "run_times": {"relaxation_and_ground_state": ["Our DFT code, r²SCAN single point, 3 runs (12 atoms): from 6 s (32 k-points) to 13 s (6×6×6 k-mesh) on 4 vCPUs, summing to 30 s.", "Our DFT code, r²SCAN relaxation (12 atoms, 4×4×4 k-mesh, 5 steps): 6 s on 4 vCPUs (AMD EPYC 9R45).", "Our DFT code, r²SCAN single point with band energies (12 atoms, 4×4×4 k-mesh, bands at 60 k-points): 5 s on 16 vCPUs (AMD EPYC).", "Our DFT code, r²SCAN single point with band energies, 3 runs (12 atoms, 4×4×4 k-mesh): from 3 s (bands at 4 k-points) to 6 s (bands at 16 k-points) on 4 vCPUs (AMD EPYC), summing to 14 s.", "Our DFT code, r²SCAN+SOC single point with band energies (12 atoms, 32 k-points, bands at 10 k-points): 16 s on 4 vCPUs (AMD EPYC 9R14).", "Together these used 5.7 vCPU-minutes."]}}